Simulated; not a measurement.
{"formula": "Na2CdRhF8", "space_group": "Cmmm", "property": "magnetic ground state among collinear orders", "method": {"name": "r²SCAN", "program": "dft", "known_error": "On insulators without a U in our tests, it told rightly whether a magnet has a net moment or is an antiferromagnet in 124 of 135, missed measured ordered moments by 0.4 μB on average, and gave an order to 9 of 22 that really have none. Its competing phases and elements may have used any of our builds. Put on one zero, their energies agreed within 0.13 meV per atom in nine of ten, but about one magnetic run in fifty ended in another state."}, "notes": ["The moments are spins alone, and a site's is that within a sphere whose radius is about 0.4 of its atom's shortest bond. That holds only a third to three quarters of a 4d or 5d ion's spin.", "A label such as F2 counts that element's sites, in the structure's order."], "caution": "Some of these results are doubtful; see the notes after them.", "values": {"magnetic_order": "antiferromagnetic", "kind_of_order_is_decided_in_this_method": false, "net_moment_μB_per_formula_unit": 0.0, "site_moments_μB": {"Rh": [0.58, -0.58], "F2": [0.08, -0.08]}, "list_of_orders": [{"order": "the ground state's order (spins opposed in all of the Rh–Rh pairs at 4.98 Å, all at 6.88 Å and none at 6.93 Å)", "energy_meV_per_magnetic_atom": -0.4}, {"order": "spins opposed in all of the Rh–Rh pairs at 4.98 Å, none at 6.88 Å and none at 6.93 Å", "energy_meV_per_magnetic_atom": -0.4}, {"order": "spins opposed in half of the Rh–Rh pairs at 4.98 Å, all at 6.88 Å and all at 6.93 Å", "energy_meV_per_magnetic_atom": -0.2}, {"order": "spins opposed in half of the Rh–Rh pairs at 4.98 Å, none at 6.88 Å and all at 6.93 Å", "energy_meV_per_magnetic_atom": -0.2}, {"order": "parallel spins", "energy_meV_per_magnetic_atom": 0}]}, "structure": {"cell": {"a": 6.926, "b": 7.145, "c": 6.876}, "sites": [["Na", "4k", 0, 0, 0.2475], ["Cd", "2b", 0.5, 0, 0], ["Rh", "2c", 0.5, 0, 0.5], ["F", "4g", 0.2022, 0, 0], ["F", "4h", 0.2263, 0, 0.5], ["F", "8n", 0, 0.3175, 0.2926]], "relaxed_in": "r²SCAN", "starting_structure": "a calculated one from the Alexandria database"}, "ground_state": {"method": "r²SCAN", "program": "dft", "energy_above_hull_meV_per_atom": 53}, "notes_on_the_results": {"notes": ["By their coarse meshes of k-points, the list's energies can be several meV off.", "The lowest orders that were compared lie within 1 meV per magnetic atom of each other, so in this method the crystal would order only below about 10 K, if at all, unless other pairs of spins couple more strongly.", "The crystal's relaxation began in space group P2/m with 12 atoms in the primitive cell, and ended within 0.03 Å of the higher symmetry of space group Cmmm.", "The magnetic order is undecided, since the lowest states are too close to rank with confidence. One of them has a net moment of 1.0 μB per formula unit, and the values are for another. Spins are opposed in all of the Rh–Rh pairs at 4.98 Å and in all at 6.88 Å.", "This is the lowest state found from seven collinear starts. The list's distances and energies, per Rh, are from rougher runs with fewer k-points, on the structure relaxed from parallel spins. With the two compared states relaxed and with the full k-points, this state lies 0.4 meV per Rh below parallel spins. The gap depends on the order: in r²SCAN and on the same k-points, another state, with a net moment of 1.0 μB per formula unit, has a gap that is 0.12 eV narrower. The list leaves out further states, from 0.0 up.", "Without a U, the gap in r²SCAN of a compound with moments on an open d shell can be several times too narrow.", "The ground state leaves out spin–orbit coupling, which is strong on Rh, and can change or remove the moments, and with them the order and any gap."]}}